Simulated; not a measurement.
{"formula": "Ca2MnN3", "space_group": "Cmce", "property": "magnetic ground state among collinear orders", "method": {"name": "r²SCAN", "program": "dft", "known_error": "On insulators without a U in our tests, it told rightly whether a magnet has a net moment or is an antiferromagnet in 124 of 135, missed measured ordered moments by 0.4 μB on average, and gave an order to 9 of 22 that really have none. Its competing phases and elements may have used any of our builds. Put on one zero, their energies agreed within 0.13 meV per atom in nine of ten, but about one magnetic run in fifty ended in another state."}, "notes": ["The moments are spins alone, and a site's is that within a sphere whose radius is about 0.4 of its atom's shortest bond.", "A label such as N2 counts that element's sites, in the structure's order."], "caution": "Some of these results are doubtful; see the notes after them.", "structure": {"cell": {"a": 5.404, "b": 10.38, "c": 11.543}, "sites": [["Ca", "8f", 0, 0.049, 0.1455], ["Ca", "8f", 0, 0.1388, 0.5764], ["Mn", "8f", 0, 0.2482, 0.3384], ["N", "8e", 0.25, 0.2964, 0.25], ["N", "8f", 0, 0.0833, 0.3643], ["N", "8f", 0, 0.1567, 0.9619]], "relaxed_in": "r²SCAN", "starting_structure": "a calculated one from the Materials Project"}, "values": {"magnetic_order": "antiferromagnetic", "kind_of_order_is_decided_in_this_method": true, "net_moment_μB_per_formula_unit": 0.0, "site_moments_μB": {"Mn": [1.27, -1.27], "N2": [0.04, -0.04]}, "list_of_orders": [{"order": "spins opposed in all of the Mn–Mn pairs at 3.40 Å, all at 4.59 Å, none at 5.41 Å and all at 5.60 Å", "energy_meV_per_magnetic_atom": -25}, {"order": "the ground state's order (spins opposed in all of the Mn–Mn pairs at 3.40 Å, all at 4.59 Å, none at 5.41 Å and none at 5.60 Å)", "energy_meV_per_magnetic_atom": -24}, {"order": "spins opposed in all of the Mn–Mn pairs at 3.40 Å, none at 4.59 Å, none at 5.41 Å and none at 5.60 Å", "energy_meV_per_magnetic_atom": -22}, {"order": "spins opposed in all of the Mn–Mn pairs at 3.40 Å, none at 4.59 Å, none at 5.41 Å and all at 5.60 Å", "energy_meV_per_magnetic_atom": -17.4}, {"order": "parallel spins", "energy_meV_per_magnetic_atom": 0}]}, "ground_state": {"method": "r²SCAN", "program": "dft", "energy_above_hull_meV_per_atom": 0}, "notes_on_the_results": {"notes": ["By their coarse meshes of k-points, the list's energies can be several meV off.", "Spins are opposed in all of the Mn–Mn pairs at 3.39 Å and in all at 4.61 Å. The spins form alternating (100) layers, 2.7 Å apart. The pairs that N bridges at over 140° are Mn–N–Mn at 3.39 Å (147°), all opposed.", "This is the lowest state found from 17 collinear starts. The list's distances and energies, per Mn, are from rougher runs with fewer k-points, on the structure relaxed from parallel spins. With the two compared states relaxed and with the full k-points, this state lies 36 meV per Mn below parallel spins. The order that is lowest in the list has no final run to set against this one, so the pattern of the opposed spins is in doubt. The list leaves out further states, from −12.2 up.", "Without a U, the gap in r²SCAN of a compound with moments on an open d shell can be several times too narrow."]}}